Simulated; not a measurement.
{"formula": "Sr2HgF6", "space_group": "Immm", "property": "relaxed structure and formation energy", "method": {"name": "r²SCAN", "program": "dft", "known_error": "On oxides and halides in our tests, it missed measured formation enthalpies by 0.07 eV per atom and volumes by 1% on average. Its competing phases and elements may have used any of our builds. Put on one zero, their energies agreed within 0.13 meV per atom in nine of ten, but about one magnetic run in fifty ended in another state."}, "notes": ["A learned potential took the relaxation's first steps, and DFT finished it. No distortion of lower symmetry was looked for, except any that an order of spins or orbitals brings, so the crystal may be unstable against one.", "The values with spin–orbit coupling rest on a further run, with no atom moved. All the others leave it out.", "The hull is built from a list of measured and predicted phases of these elements, in the same method. Most of those were relaxed by a learned potential and then loosely by DFT, which in a few left the potential's cell as it was.", "A label such as F1 counts that element's sites, in the structure's order.", "The formation energy is relative to fcc Sr (ferromagnetic in r²SCAN, unlike the real metal; the moments lower that metal by about 8 meV per Sr atom), solid Hg and F₂ molecules.", "Our list of phases has no other structure of this formula, so none was compared.", "The gap of a halide in r²SCAN is typically 25 to 35% too narrow, by our tests.", "With spin–orbit coupling a gap in r²SCAN is usually too narrow, so it needn't be nearer the real one than the gap without."], "structure": {"cell": {"a": 4.045, "b": 5.708, "c": 12.101}, "sites": [["Sr", "4i", 0, 0, 0.3347], ["Hg", "2a", 0, 0, 0], ["F", "4h", 0, 0.2587, 0.5], ["F", "8l", 0, 0.2456, 0.1634]], "relaxed_in": "r²SCAN", "before_relaxation": {"source": "a calculated one from the Alexandria database", "space_group": "Immm", "cell": {"a": 4.095, "b": 5.788, "c": 12.287}, "sites": [["Sr", "4i", 0, 0, 0.334], ["Hg", "2a", 0, 0, 0], ["F", "4h", 0, 0.2576, 0.5], ["F", "8l", 0, 0.2471, 0.1641]]}}, "values": {"formation_energy_eV_per_atom": -3.357, "energy_above_hull_meV_per_atom": 7, "cohesive_energy_eV_per_atom": 4.39, "band_gap_eV": 3.65, "gap_is_direct": false, "least_direct_gap_eV": 3.66, "density_g_per_cm3": 5.82, "volume_Å3_per_atom": 15.52, "magnetic_order": "none", "formation_energy_with_spin_orbit_eV_per_atom": -3.35, "band_gap_with_spin_orbit_eV": 3.47, "least_direct_gap_with_spin_orbit_eV": 3.5, "dimensions_of_bonding": 3, "is_polar": false, "nearest_neighbours_Å": {"Hg–F": 2.42, "Sr–F": 2.49}, "neighbours": {"Sr": "8 F (6 at 2.49 and 2 at 2.50 Å) [SrF₈ cube]", "Hg": "8 F (4 at 2.42 and 4 at 2.45 Å) [HgF₈ cube]", "F1": "2 Hg at 2.45 Å and 2 Sr at 2.49 Å", "F2": "1 Hg at 2.42 Å and 3 Sr (2 at 2.49 and 1 at 2.50 Å)"}, "lowest_mixture_of_other_formulas": [{"formula": "SrF2", "space_group": "Fm-3m", "share_of_atoms": 0.667, "formation_energy_eV_per_atom": -4.24, "structure_is_from": "the Materials Project"}, {"formula": "HgF2", "space_group": "Fm-3m", "share_of_atoms": 0.333, "formation_energy_eV_per_atom": -1.614, "structure_is_from": "the Materials Project"}], "energy_above_that_mixture_meV_per_atom": 7}, "notes_on_the_results": {"notes": ["Through its 8 F, Sr shares edges with 7 Sr and 5 Hg. Through its 8 F, Hg shares edges with 10 Sr and 2 Hg.", "The relaxed crystal is itself among the listed phases, one from Alexandria.", "No moments survive from a start with parallel spins.", "The band gap is indirect, from the zone-boundary point k = (0, 0, 1) to Γ. The least direct gap lies at Γ. Here k is in the reciprocal axes of the conventional cell."]}, "run_times": {"relaxation_and_ground_state": ["The learned potential PET-MAD, first guess at the structure, which DFT may not use (9 atoms): 11 s on 4 vCPUs (Intel Xeon).", "r²SCAN single point, 2 runs (9 atoms): 8 s (64 k-points, spin-polarised) and 8 s (48 k-points) on 4 vCPUs.", "r²SCAN relaxation (9 atoms, 64 k-points, 7 steps): 12 s on 4 vCPUs (AMD EPYC).", "r²SCAN relaxation (9 atoms, 243 k-points, 2 steps): 7 s on 16 vCPUs (AMD EPYC).", "r²SCAN single point with band energies, 2 runs (9 atoms, 64 k-points): 6 s (bands at 8 k-points) and 11 s (bands at 97 k-points) on 4 vCPUs (AMD EPYC).", "r²SCAN+SOC single point with band energies (9 atoms, 48 k-points, bands at 11 k-points): 15 s on 4 vCPUs (AMD EPYC).", "r²SCAN+SOC single point with band energies (9 atoms, 48 k-points, with a search for the band edges over many further k-points): 10 s on 16 vCPUs (AMD EPYC).", "Together these used 9.3 vCPU-minutes."]}}